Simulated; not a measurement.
{"formula": "InSe", "space_group": "P6_3/mmc", "property": "Seebeck coefficient against doping and temperature", "of": {"carriers": "holes"}, "method": {"name": "Boltzmann equation at a constant relaxation time, on HSE06's bands with spin–orbit coupling, as our own script fitted them to its levels and r²SCAN's", "program": "The DFT code and BoltzTraP2 26.3.1", "known_error": "In our tests on 16 doped crystals with gaps under 1 eV in r²SCAN, it missed 66 measured coefficients by 20 μV/K in the median, and nine in ten by under 70. Our checks add no k-points between the lines that a note describes, so a value can occasionally be off by several times what they show, above all where many bands cross near an edge, as in a supercell."}, "notes": ["Each mass is that of one parabolic band with as many holes and the same conductivity or Seebeck coefficient.", "The values without an axis are for grains of all orientations side by side.", "While one sign of carrier conducts, the coefficient depends on how the relaxation time changes with energy, and not on its length. The second set of values has scattering in proportion to the density of states, which in doped crystals missed measurements by more, nearly always falling short, and sometimes had the wrong sign.", "The highest power factor is sought among the dopings of 10¹⁷ to 10²¹ per cm³ that give the coefficient the carriers' own sign, and leave the Fermi level within 0.5 eV of the gap.", "Doping only moves the Fermi level in the static crystal's bands, which is crude at 10²¹ per cm³. Phonon drag and polarons are left out, and whether the crystal can be so doped or so heated isn't calculated."], "caution": "The crystal's structure or ground state is in some doubt; see the notes after the results.", "structure": {"cell": {"a": 4.017, "c": 16.931}, "sites": [["In", "4f", "1/3", "2/3", 0.1677], ["Se", "4f", "1/3", "2/3", 0.5928]], "relaxed_in": "r²SCAN+rVV10", "starting_structure": "a calculated one from the Materials Project"}, "values": {"net_doping_per_cm3": [1e+18, 1e+19, 1e+20, 1e+21], "seebeck_coefficient_microvolt_per_K": {"300 K": [425, 233, 80, 24], "600 K": [518, 322, 144, null], "900 K": [572, 376, 190, 57]}, "seebeck_coefficient_with_scattering_by_density_of_states_microvolt_per_K": {"300 K": [374, 184, 47, null], "600 K": [464, 269, 99, null], "900 K": [513, 322, 139, 19]}, "seebeck_coefficient_by_axis_microvolt_per_K": {"a": {"300 K": [444, 253, 100, 27], "600 K": [548, 352, 172, 53], "900 K": [608, 412, 224, 77]}, "c": {"300 K": [422, 230, 76, null], "600 K": [511, 315, 136, null], "900 K": [563, 366, 179, null]}}, "conductivity_over_relaxation_time_1e18_per_ohm_m_s": {"300 K": [0.087, 0.85, 7.0, 46], "600 K": [0.074, 0.73, 6.5, 44], "900 K": [0.065, 0.65, 6.0, 43]}, "conductivity_over_relaxation_time_by_axis_1e18_per_ohm_m_s": {"a": {"300 K": [0.019, 0.19, 1.9, 23], "600 K": [0.019, 0.19, 2.0, 23], "900 K": [0.02, 0.2, 2.0, 22]}, "c": {"300 K": [0.22, 2.2, 17, 93], "600 K": [0.18, 1.8, 16, 88], "900 K": [0.16, 1.5, 14, null]}}, "undoped_seebeck_coefficient_microvolt_per_K": {"600 K": -443, "900 K": -310}, "undoped_seebeck_coefficient_with_scattering_by_density_of_states_microvolt_per_K": {"600 K": -964, "900 K": -654}, "undoped_seebeck_coefficient_by_axis_microvolt_per_K": {"a": {"600 K": -861, "900 K": -581}, "c": {"600 K": -49, "900 K": -37}}, "undoped_conductivity_over_relaxation_time_1e18_per_ohm_m_s": {"600 K": 3.3e-05, "900 K": 0.0027}, "undoped_conductivity_over_relaxation_time_by_axis_1e18_per_ohm_m_s": {"a": {"600 K": 2.4e-05, "900 K": 0.002}, "c": {"600 K": 5.2e-05, "900 K": 0.004}}, "undoped_carriers_of_each_sign_per_cm3": {"600 K": 120000000000000.0, "900 K": 1.1e+16}, "fermi_level_below_the_valence_band_top_eV": {"300 K": [-0.06, 0.0, 0.11, 0.47], "600 K": [-0.19, -0.07, 0.09, 0.46], "900 K": [-0.33, -0.15, 0.05, 0.45]}, "conductivity_mass_in_electron_masses": {"300 K": [0.32, 0.33, 0.4, 0.61], "600 K": [0.38, 0.39, 0.43, 0.63], "900 K": [0.43, 0.44, 0.47, 0.66]}, "seebeck_mass_in_electron_masses": {"300 K": [0.59, 0.59, 0.6, null], "600 K": [0.6, 0.6, 0.62, null], "900 K": [0.62, 0.62, 0.63, 0.65]}, "highest_power_factor_over_relaxation_time_1e10_W_per_m_K2_s": {"300 K": 5.5, "600 K": null, "900 K": 23}, "doping_at_that_power_factor_per_cm3": {"300 K": 3e+19, "600 K": null, "900 K": 2e+20}, "seebeck_coefficient_at_that_power_factor_microvolt_per_K": {"300 K": 147, "600 K": null, "900 K": 151}, "gap_of_these_bands_eV": 1.18}, "ground_state": {"method": "r²SCAN+rVV10", "program": "dft", "energy_above_hull_meV_per_atom": 0, "magnetic_order": "none"}, "notes_on_the_results": {"notes": ["The bands are r²SCAN's, corrected by a fit to HSE06's own levels at 35 k-points. Near the edges the fit misses a point that is left out of it by about 2 meV, on average.", "The bands have a gap of 1.18 eV, against a gap of 0.86 eV in r²SCAN with spin–orbit coupling.", "The sums count the calculated bands' states within 1.2 eV of the band edges, with BoltzTraP2's limit on the Fermi function's argument (fd._FD_XMAX) set to 60. For the second set, our script finds the mean squared velocity at each energy in bins of 0.005 meV, on up to eight randomly shifted k-meshes.", "BoltzTraP2 interpolated the bands from 119 k-points that symmetry leaves distinct, and misses further points near the edges by about 1 meV. The crystal's lattice planes lie up to 16.9 Å apart, so each k-point near a band edge was put on a line of 12 across the zone, at right angles to those planes. As a check, the sums were repeated with lines of half as many, and with a Fourier series that is smoother from one line to the next, each time with other random shifts. That changes the given tables of Seebeck coefficients and conductivities by 5% or less, with a coefficient's size taken as at least 86 μV/K and at most 500. Any that it changes by over 5%, or doesn't give, is null, as is an axis's coefficient wherever its conductivity is. So is any mass or power factor that rests on one, or itself changes by over 10%, or whose best doping isn't settled.", "The undoped values hang on the gap, and the coefficient above all on the assumption that electrons and holes have the same relaxation time. At 600 and 900 K they hold only for a perfect crystal, since a real one's defects can outnumber so few carriers. At 300 K so few carriers cross the gap that they aren't given.", "The remaining notes are on the crystal's structure and ground state.", "At its size, the gap in r²SCAN+rVV10 is typically 20 to 40% too narrow, by our tests, and can be under half the real one."]}, "run_times": {"this_property": ["r²SCAN single point, 2 runs (8 atoms): 5 s (72 k-points) and 9 s (243 k-points) on 4 vCPUs (Intel Xeon 6975P-C).", "r²SCAN single point with band energies, 2 runs (8 atoms, 128 k-points): 8 s (bands at 3 k-points) and 9 s (bands at 78 k-points) on 4 vCPUs.", "r²SCAN+SOC single point with band energies, 4 runs (8 atoms, 98 k-points): from 10 s (bands at 24 k-points) to 18 s (bands at 15 k-points) on 16 vCPUs (AMD EPYC), summing to 60 s.", "r²SCAN+SOC single point with band energies, 2 runs (8 atoms, 98 k-points): 18 s (bands at 3 k-points) and 20 s (bands at 4 k-points) on 4 vCPUs (AMD EPYC).", "Gaussian-process model of a hybrid's correction to the bands, 3 runs: 1 s each on 4 vCPUs (AMD EPYC), summing to 3 s.", "HSE06+SOC single point with band energies, 2 runs (8 atoms, 16 k-points, light settings): 76 s (bands at 13 k-points) and 1.8 min (bands at 18 k-points) on 16 vCPUs (AMD EPYC).", "BoltzTraP2, band interpolation and Boltzmann transport, 3 runs (8 atoms, 7 bands): from 15 s (101 irreducible k-points) to 16 s (119 irreducible k-points) on 4 vCPUs (AMD EPYC), summing to 47 s.", "Together these used 73 vCPU-minutes."]}}